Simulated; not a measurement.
{"formula": "Nb2PtAu", "space_group": "I4/mmm", "property": "Bader charges", "method": {"name": "r²SCAN, with Bader's analysis of the density", "program": "our DFT code", "known_error": "In our tests on over 100 crystals, our DFT code's and VASP's mean charges of an element differed by 0.01 e in the median, and by about 0.3 e at most, in perchlorates, where our DFT code's match a calculation with all the electrons."}, "notes": ["A Bader charge is not an oxidation state: in a salt it's usually smaller, and in an alloy it also counts how the atoms share the space.", "Our own script averages the atoms' charges, and gives any maximum of the density on a bond between two like atoms of a non-metal or metalloid to those atoms.", "Electrons between the atoms, as in an electride, count as an atom's unless the density has a maximum there.", "The values leave out spin–orbit coupling."], "values": {"mean_charges_e": {"Nb": 1.05, "Pt": -1.13, "Au": -0.97}, "mean_basin_volumes_Å3": {"Nb": 13.9, "Pt": 19.8, "Au": 19.2}}, "structure": {"cell": {"a": 3.999, "c": 8.361}, "sites": [["Nb", "4d", 0, 0.5, 0.25], ["Pt", "2a", 0, 0, 0], ["Au", "2b", 0, 0, 0.5]], "relaxed_in": "r²SCAN", "starting_structure": "a calculated one from the Alexandria database"}, "ground_state": {"method": "r²SCAN", "program": "our DFT code", "energy_above_hull_meV_per_atom": 56, "magnetic_order": "none"}, "run_times": {"this_property": ["Our DFT code, r²SCAN single point with Bader charges (4 atoms, 3,200 k-points): 23 s on 4 vCPUs (Intel Xeon)."]}}